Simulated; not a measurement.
{"material": "amorphous SiO₂/largely crystalline HfO₂ with an oxide layer of 75% Al and 25% Ga", "family": "dipole layers between amorphous silica and largely crystalline hafnia", "design": {"dopant": "Ga", "codopant": "Al", "share": 75}, "added_cations_1e14_per_cm2": {"Al": 5.44, "Ga": 1.81}, "method": "Learned potentials made this structure. NEP89 quenched the two films, and PET-MAD relaxed them, and then, with every mass set to 25 u, melted the middle of the stack at 5000 K, held it at 3200 K for 4.5 ps, cooled it to 1400 K in 9 ps and then to 100 K, and relaxed it. r²SCAN at 500 eV (PAW, Γ point, dipole correction) then relaxed it for up to 12 steps, towards 0.12 eV/Å. Atoms tagged 0 stayed where the potentials put them, and those tagged 2 moved as one body. The undoped stacks' and crystalline oxides' values were calculated beforehand in the DFT code, with the same PAW files. A threshold shift is the vacuum step of a blank, which is the same stack with a layer of HfO₂, less this stack's.", "check_against_measurements": "This method missed its check: for six elements, differences between mean shifts were 0.32 V off, where 0.25 was allowed and predicting no change gives 0.44. That supports a large change's direction, and not its size. The other quantities are unchecked. Measured with Al alone, in other stacks: +40 mV for each 10¹⁴/cm² (Suarez-Segovia et al., IEEE Electron Device Letters), and +0.12 V for 0.56 nm of its oxide (Zheng et al., IEEE Transactions on Electron Devices, 2022). No measured shift was compared for Ga.", "limits": "There is no silicon channel, gate metal or fixed charge, and the layer was put at the interface by hand. The potentials have no explicit long-range electrostatics. PET-MAD's energies favour large dipoles more than r²SCAN's do, so it probably exaggerates differences between layers. The slab's free faces can set its gap. The melt's height is fixed by an assumed volume for each oxide, which the added thickness mostly repeats.", "note": "This is one small glass. Its step scatters from glass to glass by 0.6 to 1.2 V, depending on the layer, so only the mean of many is a prediction. A state's shares are as the DFT code divides it among the atoms, and another division would give other shares.", "zero_of_the_shifts": "The blank only adds HfO₂ to HfO₂, which should shift nothing, yet its vacuum step lies 0.26 ± 0.05 V from that of the stack with no layer, for an unknown cause. So the zero of these shifts is unsure by about that much, and those from the blank were mostly more negative than the measured ones.", "threshold_shift_of_all_cells_V": {"mean": 0.193, "standard_error": 0.076, "cells": 128, "mean_from_the_stack_with_no_layer": 0.458}, "r2SCAN": {"vacuum_step_hafnia_less_silica_eV": -2.812, "slab_gap_eV": 3.507, "highest_filled_state_shares": {"O": 0.96, "Si": 0.03, "Hf": 0.0, "Al": 0.01, "Ga": 0.0}, "lowest_empty_state_shares": {"O": 0.44, "Si": 0.0, "Hf": 0.51, "Al": 0.01, "Ga": 0.03}, "threshold_shift_V": 0.954, "largest_force_left_eV_per_angstrom": 0.06, "dopants": {"Al": {"effective_coordination_number": 3.88, "oxygen_bond_angstrom": 1.761, "share_of_its_oxygens_on_Si": 0.5, "share_of_its_oxygens_on_Hf": 0.55}, "Ga": {"effective_coordination_number": 3.78, "oxygen_bond_angstrom": 1.84, "share_of_its_oxygens_on_Si": 0.38, "share_of_its_oxygens_on_Hf": 0.62}}, "Si_O_Si_bridges": 40, "oxygens_on_one_Si": 16, "O_O_bonds": 0}, "structure_from_the_learned_potentials": {"cell_angstrom": [10.5, 10.5, 29.0], "elements": "O O Si O Si O O O O O Si Si O O O O O O O Si O O Si O O O O O Si O O O O Si O Si O Si O O Si O O O Si O O O Si O Si Si Si Si Si O O O O O O O O O Si Si Si Si O Si O Si Hf O O O Hf Hf O O O O O O Hf Hf O O O O O O O O O O O O O O O Hf Hf O O Hf Hf O O Hf Hf O O O Hf O O Hf Hf Hf O Hf O O O O O Hf O O Hf Hf O Hf O O O O Hf Hf O O Hf Hf O O O Al Al O Ga Ga O Al Al O Al O Al O O O O O", "tags": "00010011011110000011101100110101000001010110010010111111110011111000000011221221212122212111122122222211211112222122112211212112221121111212111211111111111111111111", "positions_angstrom": [[3.497, 2.172, 6.498], [4.709, 10.22, 8.825], [0.591, 2.062, 8.86], [7.452, 2.553, 9.502], [2.102, 1.363, 6.508], [1.678, 7.81, 5.4], [0.851, 2.07, 10.462], [1.773, 4.347, 14.296], [9.574, 1.588, 8.516], [8.594, 0.25, 10.714], [6.88, 3.976, 9.961], [9.095, 5.378, 11.755], [5.576, 3.918, 10.9], [1.025, 2.388, 5.843], [9.637, 4.157, 6.591], [4.038, 8.484, 6.052], [7.383, 0.137, 8.467], [5.687, 0.768, 6.658], [4.789, 8.131, 10.973], [4.18, 4.51, 11.429], [9.938, 6.25, 10.662], [10.448, 8.305, 9.133], [4.59, 1.024, 9.818], [8.08, 4.54, 10.847], [1.365, 6.654, 7.781], [8.922, 6.267, 8.212], [8.18, 8.127, 10.22], [2.335, 7.867, 10.055], [2.509, 8.99, 6.158], [9.164, 8.763, 12.724], [2.26, 10.498, 5.633], [3.164, 0.981, 10.576], [4.19, 7.248, 8.429], [8.236, 1.189, 9.335], [9.948, 6.637, 5.866], [6.011, 10.142, 7.8], [7.526, 5.428, 6.172], [3.832, 7.263, 10.002], [5.747, 3.474, 6.573], [5.274, 7.63, 13.532], [4.978, 2.168, 7.113], [8.266, 6.216, 12.833], [10.224, 4.484, 12.556], [4.911, 2.234, 8.756], [9.001, 5.64, 6.72], [3.978, 6.203, 15.405], [5.216, 6.1, 6.533], [1.629, 1.094, 8.057], [0.19, 4.894, 14.059], [0.963, 3.523, 8.22], [4.333, 7.731, 14.823], [9.325, 7.197, 9.508], [5.295, 8.759, 12.354], [2.212, 2.042, 11.363], [9.395, 9.856, 16.413], [3.803, 5.756, 10.498], [4.293, 4.933, 12.968], [1.944, 1.667, 12.932], [6.573, 4.87, 8.626], [2.074, 9.091, 7.711], [6.802, 9.415, 12.059], [5.741, 1.139, 10.902], [3.037, 8.642, 14.63], [2.963, 3.464, 11.286], [8.351, 9.253, 11.415], [6.244, 4.941, 7.019], [4.938, 7.596, 7.061], [1.471, 7.997, 8.706], [6.199, 8.6, 7.333], [1.042, 6.544, 6.182], [1.518, 5.007, 5.898], [0.704, 3.779, 6.618], [9.846, 9.332, 19.382], [5.789, 2.369, 18.55], [6.333, 6.592, 21.784], [9.833, 4.069, 21.594], [6.466, 4.378, 19.092], [8.082, 5.476, 22.076], [8.078, 9.356, 23.53], [8.144, 8.1, 19.384], [6.332, 4.067, 21.593], [8.017, 5.437, 19.992], [2.832, 6.591, 21.786], [0.065, 6.466, 14.327], [4.582, 5.477, 22.076], [1.081, 0.229, 22.062], [8.085, 6.917, 23.596], [8.108, 2.958, 19.423], [9.831, 1.348, 21.776], [9.508, 0.492, 17.717], [8.238, 0.139, 19.96], [2.776, 2.514, 18.459], [4.286, 7.883, 19.1], [4.58, 9.357, 23.534], [4.582, 6.916, 23.6], [1.067, 4.885, 20.007], [6.329, 9.32, 21.581], [4.58, 4.103, 23.546], [9.832, 6.594, 21.774], [4.58, 1.661, 23.591], [9.832, 9.323, 21.579], [6.333, 8.066, 23.167], [4.323, 6.517, 17.526], [4.568, 10.231, 19.996], [2.832, 9.317, 21.58], [8.286, 6.866, 17.467], [9.655, 4.434, 19.403], [4.783, 4.396, 17.526], [6.941, 1.508, 13.645], [1.081, 5.477, 22.075], [9.832, 8.065, 23.162], [1.083, 4.103, 23.547], [1.081, 1.66, 23.593], [1.066, 8.071, 19.576], [2.832, 8.066, 23.167], [2.831, 1.344, 21.775], [4.696, 10.119, 12.96], [4.349, 2.4, 17.06], [9.832, 2.81, 23.174], [6.332, 2.81, 23.173], [3.648, 10.354, 17.418], [1.013, 1.44, 18.075], [8.081, 4.103, 23.549], [6.287, 6.6, 18.206], [2.83, 4.067, 21.591], [1.872, 1.38, 16.077], [4.661, 5.117, 19.955], [4.58, 0.228, 22.061], [1.077, 6.916, 23.597], [6.331, 1.344, 21.778], [7.553, 1.306, 18.476], [2.907, 4.246, 19.505], [8.081, 1.661, 23.595], [2.031, 9.611, 16.038], [10.15, 6.074, 18.108], [2.397, 7.886, 17.221], [5.544, 0.973, 16.068], [1.08, 9.356, 23.533], [2.846, 9.36, 19.277], [8.082, 0.23, 22.061], [2.552, 5.672, 18.166], [8.021, 4.756, 17.529], [6.169, 8.654, 19.618], [2.832, 2.81, 23.171], [9.549, 8.563, 17.415], [7.85, 2.194, 16.531], [0.153, 9.797, 15.418], [7.169, 1.143, 15.265], [1.229, 6.896, 18.239], [10.358, 3.114, 17.932], [2.095, 2.432, 14.54], [9.049, 3.568, 16.551], [8.0, 10.152, 15.702], [5.251, 9.912, 16.842], [9.032, 7.353, 13.908], [9.938, 3.869, 15.077], [3.527, 4.758, 14.454], [1.024, 0.46, 19.931], [6.074, 0.641, 12.484], [1.246, 9.953, 17.882], [6.469, 9.913, 18.094], [8.253, 7.229, 15.569], [3.761, 3.175, 15.259], [5.093, 8.253, 16.209]]}, "structure_after_r2SCAN": {"cell_angstrom": [10.5, 10.5, 29.0], "elements": "O O Si O Si O O O O O Si Si O O O O O O O Si O O Si O O O O O Si O O O O Si O Si O Si O O Si O O O Si O O O Si O Si Si Si Si Si O O O O O O O O O Si Si Si Si O Si O Si Hf O O O Hf Hf O O O O O O Hf Hf O O O O O O O O O O O O O O O Hf Hf O O Hf Hf O O Hf Hf O O O Hf O O Hf Hf Hf O Hf O O O O O Hf O O Hf Hf O Hf O O O O Hf Hf O O Hf Hf O O O Al Al O Ga Ga O Al Al O Al O Al O O O O O", "tags": "00010011011110000011101100110101000001010110010010111111110011111000000011221221212122212111122122222211211112222122112211212112221121111212111211111111111111111111", "positions_angstrom": [[3.497, 2.172, 6.498], [4.709, 10.22, 8.825], [0.591, 2.062, 8.86], [7.461, 2.553, 9.502], [2.102, 1.363, 6.508], [1.678, 7.81, 5.4], [0.847, 2.086, 10.459], [1.774, 4.495, 14.159], [9.574, 1.588, 8.516], [8.61, 0.273, 10.704], [6.874, 3.967, 9.942], [9.072, 5.404, 11.707], [5.574, 3.888, 10.88], [1.025, 2.388, 5.843], [9.637, 4.157, 6.591], [4.038, 8.484, 6.052], [7.383, 0.137, 8.467], [5.687, 0.768, 6.658], [4.779, 8.245, 10.914], [4.206, 4.526, 11.411], [9.917, 6.29, 10.646], [10.448, 8.305, 9.133], [4.588, 1.024, 9.794], [8.06, 4.553, 10.829], [1.365, 6.654, 7.781], [8.922, 6.267, 8.212], [8.152, 8.147, 10.172], [2.324, 7.868, 10.061], [2.509, 8.99, 6.158], [9.198, 8.794, 12.641], [2.26, 10.498, 5.633], [3.178, 1.005, 10.575], [4.19, 7.248, 8.429], [8.236, 1.189, 9.335], [9.948, 6.637, 5.866], [6.011, 10.142, 7.8], [7.526, 5.428, 6.172], [3.834, 7.307, 9.994], [5.747, 3.474, 6.573], [5.219, 7.686, 13.443], [4.978, 2.168, 7.113], [8.256, 6.228, 12.807], [10.227, 4.532, 12.48], [4.911, 2.234, 8.756], [9.001, 5.64, 6.72], [3.878, 6.355, 15.294], [5.216, 6.1, 6.533], [1.629, 1.094, 8.057], [0.189, 5.008, 13.954], [0.963, 3.523, 8.22], [4.237, 7.867, 14.686], [9.31, 7.218, 9.476], [5.307, 8.839, 12.294], [2.221, 2.075, 11.325], [9.298, 10.029, 16.213], [3.858, 5.817, 10.538], [4.367, 4.936, 12.948], [1.936, 1.702, 12.891], [6.573, 4.87, 8.626], [2.074, 9.091, 7.711], [6.832, 9.448, 12.036], [5.769, 1.112, 10.837], [2.937, 8.76, 14.456], [2.961, 3.507, 11.269], [8.359, 9.272, 11.352], [6.244, 4.941, 7.019], [4.938, 7.596, 7.061], [1.471, 7.997, 8.706], [6.199, 8.6, 7.333], [1.042, 6.544, 6.182], [1.518, 5.007, 5.898], [0.704, 3.779, 6.618], [9.779, 9.555, 19.173], [5.7, 2.555, 18.4], [6.233, 6.843, 21.556], [9.733, 4.32, 21.366], [6.361, 4.571, 18.908], [7.982, 5.727, 21.848], [7.978, 9.606, 23.302], [8.05, 8.326, 19.202], [6.232, 4.318, 21.364], [7.922, 5.667, 19.772], [2.732, 6.842, 21.558], [0.05, 6.568, 14.252], [4.482, 5.728, 21.848], [0.981, 0.48, 21.834], [7.985, 7.168, 23.368], [8.004, 3.176, 19.224], [9.731, 1.599, 21.548], [9.423, 0.693, 17.49], [8.167, 0.373, 19.743], [2.651, 2.702, 18.286], [4.181, 8.105, 18.921], [4.48, 9.607, 23.306], [4.482, 7.167, 23.371], [0.976, 5.115, 19.792], [6.229, 9.571, 21.352], [4.48, 4.354, 23.317], [9.732, 6.845, 21.546], [4.48, 1.912, 23.363], [9.732, 9.574, 21.35], [6.233, 8.317, 22.939], [4.234, 6.702, 17.382], [4.462, 10.478, 19.771], [2.732, 9.568, 21.352], [8.188, 7.071, 17.307], [9.561, 4.657, 19.196], [4.672, 4.563, 17.394], [6.978, 1.695, 13.469], [0.981, 5.728, 21.847], [9.732, 8.315, 22.933], [0.983, 4.354, 23.319], [0.981, 1.911, 23.365], [0.975, 8.276, 19.376], [2.732, 8.317, 22.939], [2.731, 1.594, 21.547], [4.767, 10.201, 12.969], [4.259, 2.506, 16.95], [9.732, 3.061, 22.946], [6.232, 3.06, 22.944], [3.579, 10.598, 17.186], [0.891, 1.647, 17.851], [7.98, 4.353, 23.32], [6.192, 6.822, 18.035], [2.73, 4.318, 21.363], [1.697, 1.539, 15.911], [4.542, 5.375, 19.739], [4.48, 0.478, 21.832], [0.977, 7.166, 23.368], [6.231, 1.595, 21.55], [7.47, 1.521, 18.27], [2.807, 4.458, 19.274], [7.981, 1.912, 23.367], [1.926, 9.795, 15.819], [10.058, 6.287, 17.906], [2.314, 8.111, 17.049], [5.49, 1.168, 15.882], [0.98, 9.606, 23.305], [2.756, 9.578, 19.058], [7.982, 0.481, 21.833], [2.433, 5.872, 17.945], [7.917, 4.965, 17.335], [6.079, 8.855, 19.409], [2.732, 3.06, 22.942], [9.452, 8.766, 17.244], [7.762, 2.405, 16.35], [0.048, 9.92, 15.217], [7.109, 1.346, 15.094], [1.134, 7.112, 18.025], [10.244, 3.32, 17.764], [2.018, 2.595, 14.416], [8.943, 3.783, 16.37], [7.893, 10.335, 15.532], [5.177, 10.1, 16.622], [9.024, 7.429, 13.804], [9.987, 3.964, 14.987], [3.518, 4.871, 14.382], [0.896, 0.664, 19.718], [6.13, 0.698, 12.415], [1.166, 10.158, 17.673], [6.373, 10.111, 17.896], [8.192, 7.411, 15.416], [3.673, 3.291, 15.193], [4.991, 8.431, 16.055]]}, "run_times": ["melt and quench of 2 cells with the learned potential PET-MAD, 64 runs (164 atoms): 2,020 to 6,448 s each on 4 vCPUs (AMD EPYC, Intel Xeon).", "r²SCAN relaxation, 128 runs (164 atoms): 102 to 666 s each on 16 vCPUs (AMD EPYC, Intel Xeon).", "HSE06 single point, 4 runs (164 atoms): 408 to 1,128 s each on 16 vCPUs (AMD EPYC, Intel Xeon)."]}